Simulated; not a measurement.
{"formula": "Ta4W3", "space_group": "Cm", "property": "relaxed structure and formation energy", "method": {"name": "r²SCAN", "program": "dft", "known_error": "On alloys and other crystals with few anions or none in our tests, it missed measured formation enthalpies by 0.05 eV per atom and volumes by 1.5% on average. Its competing phases and elements may have used any of our builds. Put on one zero, their energies agreed within 0.13 meV per atom in nine of ten, but about one magnetic run in fifty ended in another state."}, "notes": ["A learned potential took the relaxation's first steps, and DFT finished it. No distortion of lower symmetry was looked for, except any that an order of spins or orbitals brings, so the crystal may be unstable against one.", "The values with spin–orbit coupling rest on a further run, with no atom moved. All the others leave it out.", "The hull is built from a list of measured and predicted phases of these elements, in the same method. Most of those were relaxed by a learned potential and then loosely by DFT, which in a few left the potential's cell as it was.", "In our tests the cohesive energies of 22 transition metals missed by 0.4 eV per atom on average, and a compound carries its elements' errors in proportion.", "The states at the Fermi level are averaged over about 0.1 eV.", "A label such as Ta1 counts that element's sites, in the structure's order.", "The formation energy is relative to bcc Ta and bcc W.", "Our list of phases has no other structure of this formula, so none was compared."], "structure": {"cell": {"a": 10.271, "b": 3.221, "c": 7.266, "beta": 98.2}, "sites": [["Ta", "2a", 0, 0, 0], ["Ta", "2a", 0.14, 0, 0.4317], ["Ta", "2a", 0.2801, 0, 0.8462], ["Ta", "2a", 0.7203, 0, 0.1451], ["W", "2a", 0.4274, 0, 0.2875], ["W", "2a", 0.5655, 0, 0.7122], ["W", "2a", 0.8603, 0, 0.568]], "relaxed_in": "r²SCAN", "before_relaxation": {"source": "a calculated one from the Alexandria database", "space_group": "Cm", "cell": {"a": 10.319, "b": 3.23, "c": 7.305, "beta": 98.09}, "sites": [["Ta", "2a", 0, 0, 0], ["Ta", "2a", 0.1404, 0, 0.432], ["Ta", "2a", 0.2812, 0, 0.8474], ["Ta", "2a", 0.7196, 0, 0.1452], ["W", "2a", 0.4275, 0, 0.2881], ["W", "2a", 0.5663, 0, 0.7123], ["W", "2a", 0.8602, 0, 0.5686]]}}, "values": {"formation_energy_eV_per_atom": -0.08, "energy_above_hull_meV_per_atom": 15, "cohesive_energy_eV_per_atom": 8.04, "band_gap_eV": 0.0, "states_at_fermi_level_per_eV_per_atom": 0.75, "unenhanced_sommerfeld_coefficient_mJ_per_K2_per_mol_of_atoms": 1.76, "density_g_per_cm3": 17.8, "volume_Å3_per_atom": 17.0, "magnetic_order": "none", "formation_energy_with_spin_orbit_eV_per_atom": -0.077, "band_gap_with_spin_orbit_eV": 0.0, "states_at_fermi_level_with_spin_orbit_per_eV_per_atom": 0.76, "dimensions_of_bonding": 3, "is_polar": true, "nearest_neighbours_Å": {"W–W": 2.74, "Ta–W": 2.75}, "neighbours": {"Ta1": "5 W (2 at 2.80, 2 at 2.82 and 1 at 3.26 Å) and 9 Ta at 2.85 to 3.26 Å", "Ta2": "8 W at 2.79 to 3.27 Å and 6 Ta at 2.85 to 3.26 Å", "Ta3": "6 W (4 at 2.79 to 2.80 and 2 at 3.22 to 3.34 Å) and 8 Ta at 2.84 to 3.23 Å", "Ta4": "5 W (2 at 2.75, 1 at 3.20 and 2 at 3.32 Å) and 9 Ta (6 at 2.84 to 2.85 and 3 at 3.20 to 3.22 Å)", "W1": "9 Ta (6 at 2.75 to 2.82 and 3 at 3.27 to 3.34 Å) and 5 W (2 at 2.76, 1 at 3.21 and 2 at 3.22 Å)", "W2": "6 W (2 at 2.74 and 4 at 3.21 to 3.34 Å) and 8 Ta (6 at 2.79 to 2.80 and 2 at 3.22 to 3.32 Å)", "W3": "7 W (4 at 2.74 to 2.76 and 3 at 3.22 to 3.34 Å) and 7 Ta at 2.80 to 3.26 Å"}, "lowest_mixture_of_other_formulas": [{"formula": "TaW", "space_group": "Imma", "share_of_atoms": 0.571, "formation_energy_eV_per_atom": -0.107, "structure_is_from": "OQMD"}, {"formula": "Ta2W", "space_group": "I4/mmm", "share_of_atoms": 0.429, "formation_energy_eV_per_atom": -0.079, "structure_is_from": "Alexandria"}], "energy_above_that_mixture_meV_per_atom": 15}, "notes_on_the_results": {"notes": ["The relaxed crystal is itself among the listed phases, one from Alexandria.", "No lower state came from starting with parallel or opposed spins."]}, "run_times": {"relaxation_and_ground_state": ["The learned potential PET-MAD, first guess at the structure, which DFT may not use (7 atoms): 10 s on 4 vCPUs (AMD EPYC).", "r²SCAN single point, 12 runs (7 atoms): from 10 s (324 k-points, light settings) to 48 s (324 k-points, spin-polarised, light settings) on 4 vCPUs, summing to 6.7 min.", "r²SCAN single point, 2 runs: 12 s (7 atoms, 800 k-points) and 29 s (14 atoms, 162 k-points, spin-polarised, light settings) on 16 vCPUs.", "r²SCAN relaxation, 2 runs (7 atoms): 9 s (400 k-points, 6 steps) and 51 s (800 k-points, 5 steps) on 16 vCPUs.", "r²SCAN single point with band energies (7 atoms, 384 k-points, bands at 482 k-points): 21 s on 16 vCPUs (Intel Xeon).", "r²SCAN single point with density of states (7 atoms, 162 k-points, 1,296-point k-mesh for the density of states): 13 s on 16 vCPUs (Intel Xeon).", "r²SCAN+SOC single point with density of states (7 atoms, 162 k-points, 1,296-point k-mesh for the density of states): 78 s on 16 vCPUs (Intel Xeon).", "Together these used 84 vCPU-minutes."]}}